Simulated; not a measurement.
{"formula": "Mn2PdAu2", "space_group": "C2/m", "property": "Bader charges", "method": {"name": "r²SCAN, with Bader's analysis of the density", "program": "our DFT code", "known_error": "In our tests on over 100 crystals, our DFT code's and VASP's mean charges of an element differed by 0.01 e in the median, and by about 0.3 e at most, in perchlorates, where our DFT code's match a calculation with all the electrons."}, "notes": ["A Bader charge is not an oxidation state: in a salt it's usually smaller, and in an alloy it also counts how the atoms share the space.", "Our own script averages the atoms' charges, and gives any maximum of the density on a bond between two like atoms of a non-metal or metalloid to those atoms.", "Electrons between the atoms, as in an electride, count as an atom's unless the density has a maximum there.", "The values leave out spin–orbit coupling.", "The remaining notes are on the crystal's structure and ground state.", "r²SCAN can give a metal moments that are too large, or that the real one lacks, and can choose the wrong order.", "r²SCAN's large moments on Mn made several metals' volumes over 5% too large in our tests."], "caution": "The crystal's structure or ground state is in some doubt; see the notes after the results.", "structure": {"cell": {"a": 8.706, "b": 3.939, "c": 6.174, "beta": 131.26}, "sites": [["Mn", "4i", 0.4054, 0, 0.1982], ["Pd", "2a", 0, 0, 0], ["Au", "4i", 0.2035, 0, 0.6167]], "relaxed_in": "r²SCAN", "starting_structure": "a calculated one from the Alexandria database"}, "values": {"mean_charges_e": {"Mn": 0.91, "Pd": -0.44, "Au": -0.7}, "mean_basin_volumes_Å3": {"Mn": 11.4, "Pd": 17.2, "Au": 19.8}}, "ground_state": {"method": "r²SCAN", "program": "our DFT code", "energy_above_hull_meV_per_atom": 26, "magnetic_order": "antiferromagnetic"}, "notes_on_the_results": {"notes": ["The remaining notes are on the crystal's structure and ground state.", "The crystal's relaxation moved far from the starting structure.", "The crystal's relaxation began in space group P-1 with 10 atoms in the primitive cell, and ended within 0.03 Å of the higher symmetry of space group C2/m."]}, "run_times": {"this_property": ["Our DFT code, r²SCAN single point with Bader charges (10 atoms, 594 k-points, spin-polarised): 53 s on 16 vCPUs (Intel Xeon)."]}}